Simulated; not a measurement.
{"formula": "K4U3S10", "space_group": "I4mm", "property": "band gap", "method": {"name": "HSE06, without phonons or spin–orbit coupling", "program": "dft", "known_error": "We have no test on such magnets, and in our tests on four magnetic dioxides of actinides HSE06 missed the measured gap by 0.3 eV on average."}, "notes": ["HSE06 with spin–orbit coupling isn't set up here for magnets.", "Spin–orbit coupling, which is left out, splits a partly filled f shell, and may change this gap markedly.", "Coordinates of k are in the reciprocal axes of the conventional cell.", "The remaining notes are on the crystal's structure and ground state.", "A partly filled 5f shell has several states in r²SCAN, and a calculation can end in one that is up to 0.1 eV per atom above the lowest, with another gap and another ranking of the magnetic orders. An order of the 5f electrons can distort a crystal far more here than it really does: in our tests it strained a cubic one by 3.5%.", "The ground state's moments on uranium are the spins alone, without the orbital moments that spin–orbit coupling brings. The real moments on uranium, and their order, may be quite different, or they may vanish.", "r²SCAN puts the filled 5f levels of uranium too high and the empty ones too low, which can close a gap, and then makes its magnetic order unreliable.", "r²SCAN+rVV10 can give a metal moments that are too large, or that the real one lacks, and can choose the wrong order."], "values": {"band_gap_eV": 0.19, "gap_type": "direct", "valence_top_at": "zone-boundary point k = (0.5, 0.5, 0)", "conduction_bottom_at": "zone-boundary point k = (0.5, 0.5, 0)", "least_direct_gap_eV": 0.19, "band_gap_with_spin_orbit_eV": null}, "structure": {"cell": {"a": 5.163, "c": 36.255}, "sites": [["K", "2a", 0, 0, 0], ["K", "2a", 0, 0, 0.1282], ["K", "2a", 0, 0, 0.2693], ["K", "2a", 0, 0, 0.4046], ["U", "2a", 0, 0, 0.5574], ["U", "2a", 0, 0, 0.7007], ["U", "2a", 0, 0, 0.8436], ["S", "2a", 0, 0, 0.4896], ["S", "2a", 0, 0, 0.6316], ["S", "2a", 0, 0, 0.7745], ["S", "2a", 0, 0, 0.9101], ["S", "4b", 0, 0.5, 0.0622], ["S", "4b", 0, 0.5, 0.2042], ["S", "4b", 0, 0.5, 0.3422]], "relaxed_in": "r²SCAN+rVV10", "starting_structure": "a calculated one from the Alexandria database"}, "ground_state": {"method": "r²SCAN+rVV10", "program": "dft", "energy_above_hull_meV_per_atom": 51, "band_gap_eV": 0.0, "band_gap_with_spin_orbit_eV": 0.0, "magnetic_order": "ferrimagnetic", "kind_of_order_is_decided_in_this_method": false}, "notes_on_the_results": {"notes": ["Both edges belong to the minority spin.", "The remaining notes are on the crystal's structure and ground state.", "The crystal's relaxation began in space group I4/mmm with 17 atoms in the primitive cell, and didn't keep that symmetry."]}, "run_times": {"this_property": ["HSE06 single point with band energies, 2 runs (17 atoms, 49 k-points, spin-polarised): 15 min (bands at 4 k-points) and 16 min (bands at 5 k-points) on 16 vCPUs (AMD EPYC).", "HSE06 single point with band energies (17 atoms, 49 k-points, bands at 5 k-points, spin-polarised): 17 min on 32 vCPUs (Intel Xeon).", "PBEsol+U single point, 3 runs (17 atoms, 9 k-points, spin-polarised): 72 s to 3.4 min each on 4 vCPUs (Intel Xeon), summing to 5.8 min.", "PBEsol+U search for the lowest filling of the orbitals (17 atoms, 9 k-points, spin-polarised, light settings): 12 min on 4 vCPUs (Intel Xeon).", "Together these used 19 vCPU-hours."]}}